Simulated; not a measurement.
{"material": "amorphous SiO₂/largely crystalline HfO₂ with an oxide layer of 50% Mo and 50% Y", "family": "dipole layers between amorphous silica and largely crystalline hafnia", "design": {"dopant": "Y", "codopant": "Mo", "share": 50}, "added_cations_1e14_per_cm2": {"Mo": 3.63, "Y": 3.63}, "method": "Learned potentials made this structure. NEP89 quenched the two films, and PET-MAD relaxed them, and then, with every mass set to 25 u, melted the middle of the stack at 5000 K, held it at 3200 K for 4.5 ps, cooled it to 1400 K in 9 ps and then to 100 K, and relaxed it. r²SCAN at 500 eV (PAW, Γ point, dipole correction) then relaxed it for up to 12 steps, towards 0.12 eV/Å. Atoms tagged 0 stayed where the potentials put them, and those tagged 2 moved as one body. The undoped stacks' and crystalline oxides' values were calculated beforehand in the DFT code, with the same PAW files. A threshold shift is the vacuum step of a blank, which is the same stack with a layer of HfO₂, less this stack's.", "check_against_measurements": "This method missed its check: for six elements, differences between mean shifts were 0.32 V off, where 0.25 was allowed and predicting no change gives 0.44. That supports a large change's direction, and not its size. The other quantities are unchecked. No measured shift was compared for Mo. Measured with Y alone, in other stacks: −0.14 V for 0.1 nm of its oxide, and −0.22 V for 0.7 nm (Zheng et al., IEEE Transactions on Electron Devices, 2022).", "limits": "There is no silicon channel, gate metal or fixed charge, and the layer was put at the interface by hand. The potentials have no explicit long-range electrostatics. PET-MAD's energies favour large dipoles more than r²SCAN's do, so it probably exaggerates differences between layers. The slab's free faces can set its gap. The melt's height is fixed by an assumed volume for each oxide, which the added thickness mostly repeats.", "note": "This is one small glass. Its step scatters from glass to glass by 0.6 to 1.2 V, depending on the layer, so only the mean of many is a prediction. A state's shares are as the DFT code divides it among the atoms, and another division would give other shares.", "zero_of_the_shifts": "The blank only adds HfO₂ to HfO₂, which should shift nothing, yet its vacuum step lies 0.26 ± 0.05 V from that of the stack with no layer, for an unknown cause. So the zero of these shifts is unsure by about that much, and those from the blank were mostly more negative than the measured ones. This layer's mean shift is negative from the blank and positive from the stack with no layer, so the calculation doesn't show which way it moves a threshold.", "threshold_shift_of_all_cells_V": {"mean": -0.226, "standard_error": 0.074, "cells": 128, "mean_from_the_stack_with_no_layer": 0.039}, "r2SCAN": {"vacuum_step_hafnia_less_silica_eV": -0.438, "slab_gap_eV": 2.522, "highest_filled_state_shares": {"O": 0.95, "Si": 0.0, "Hf": 0.05, "Y": 0.0, "Mo": 0.0}, "lowest_empty_state_shares": {"O": 0.38, "Si": 0.0, "Hf": 0.05, "Y": 0.0, "Mo": 0.57}, "threshold_shift_V": -0.016, "largest_force_left_eV_per_angstrom": 0.062, "dopants": {"Mo": {"effective_coordination_number": 3.96, "oxygen_bond_angstrom": 1.774, "share_of_its_oxygens_on_Si": 0.12, "share_of_its_oxygens_on_Hf": 0.41}, "Y": {"effective_coordination_number": 5.73, "oxygen_bond_angstrom": 2.306, "share_of_its_oxygens_on_Si": 0.33, "share_of_its_oxygens_on_Hf": 0.58}}, "Si_O_Si_bridges": 44, "oxygens_on_one_Si": 9, "O_O_bonds": 0}, "structure_from_the_learned_potentials": {"cell_angstrom": [10.5, 10.5, 30.0], "elements": "O O Si Si Si O O O Si O O Si O O Si O Si O Si Si O O O O O Si O Si O O O O Si O Si Si O O Si O O O O Si O O O O O O Si O O Si O O O O O O Si O Si O Si Si O O O Si Si O O O O O O O Hf O O Hf O Hf O Hf Hf O Hf O Hf Hf O O Hf O O O Hf O O O O O O Hf O O Hf O O Hf O O Hf O Hf O Hf O Hf Hf Hf O Hf O Hf O O O Hf O O O O O O O O O Hf O O Hf Y O Y Mo O O O O Y Mo O O O O O O O O O Mo Y O O Mo O O", "tags": "11100011100110011011101000011110000000100010011110101111001111101011100022111121112122111221121122212221122111211111211112212211121212112211111211111111111111111111111111", "positions_angstrom": [[3.289, 10.235, 9.704], [1.014, 2.432, 9.557], [1.128, 6.854, 10.862], [5.177, 0.056, 6.826], [10.236, 8.836, 7.211], [8.065, 0.122, 8.525], [4.098, 4.825, 13.028], [2.101, 2.089, 16.082], [6.997, 10.248, 13.817], [1.141, 4.42, 7.605], [4.697, 5.555, 5.645], [4.835, 2.223, 11.026], [7.634, 6.725, 12.157], [2.021, 5.082, 5.24], [1.091, 3.98, 6.039], [1.369, 0.474, 10.968], [4.674, 8.834, 12.191], [6.965, 6.523, 6.788], [8.994, 9.925, 9.646], [4.756, 4.654, 9.434], [1.104, 6.322, 9.352], [5.476, 10.496, 8.388], [8.211, 6.68, 9.313], [4.266, 1.364, 6.426], [8.49, 2.088, 6.796], [3.159, 6.142, 5.771], [2.283, 10.496, 5.455], [4.877, 10.178, 9.825], [2.193, 5.973, 11.715], [3.321, 2.144, 10.464], [4.707, 5.85, 10.565], [9.384, 10.019, 6.416], [2.674, 8.983, 5.969], [4.204, 9.258, 6.546], [2.622, 1.268, 6.439], [8.585, 3.684, 6.452], [8.774, 4.814, 7.632], [2.877, 6.382, 7.358], [2.32, 1.103, 9.672], [6.706, 0.15, 6.219], [2.934, 7.616, 5.087], [1.292, 8.655, 6.8], [9.051, 3.622, 10.158], [8.154, 0.487, 6.947], [1.854, 2.555, 5.86], [9.311, 0.682, 10.662], [3.168, 4.524, 9.138], [5.839, 9.375, 13.155], [5.49, 3.427, 10.173], [9.471, 7.399, 7.019], [5.229, 3.782, 13.569], [7.084, 4.106, 5.861], [8.414, 8.826, 10.698], [7.594, 5.851, 13.591], [5.193, 8.808, 10.643], [4.314, 7.341, 12.651], [10.009, 3.853, 5.606], [5.543, 4.683, 8.009], [3.32, 9.729, 12.406], [1.673, 8.35, 10.886], [8.533, 7.19, 10.84], [5.04, 2.49, 12.594], [1.797, 9.647, 11.827], [2.164, 1.002, 7.998], [3.825, 5.974, 11.948], [2.068, 5.464, 8.421], [10.072, 6.84, 11.382], [5.555, 0.812, 10.766], [6.534, 0.185, 15.337], [8.352, 6.4, 7.651], [6.032, 5.204, 6.535], [10.206, 9.215, 8.792], [9.334, 3.385, 23.269], [1.828, 10.246, 22.65], [3.651, 0.206, 18.136], [9.998, 3.468, 16.359], [7.342, 8.818, 17.592], [9.094, 3.639, 19.325], [3.27, 8.646, 23.098], [9.917, 8.754, 16.414], [7.724, 4.595, 21.386], [7.714, 9.898, 19.283], [9.912, 8.729, 24.913], [5.874, 3.706, 21.878], [1.858, 1.651, 24.575], [3.039, 1.609, 22.912], [0.126, 7.393, 17.735], [4.991, 5.702, 21.977], [8.878, 5.157, 16.092], [4.088, 3.428, 23.064], [8.645, 1.466, 23.064], [0.448, 0.11, 20.998], [4.811, 7.79, 18.93], [6.769, 4.802, 23.809], [5.845, 0.126, 21.995], [6.809, 6.379, 19.566], [9.725, 7.079, 23.027], [7.171, 7.792, 24.84], [5.896, 6.666, 23.888], [6.658, 0.94, 19.979], [9.839, 10.221, 22.773], [1.463, 3.601, 22.775], [1.939, 8.697, 24.728], [6.824, 2.074, 22.569], [3.335, 7.799, 21.162], [0.585, 6.972, 24.488], [1.682, 6.861, 22.79], [9.617, 1.758, 21.254], [5.562, 7.398, 20.848], [1.701, 1.725, 21.002], [1.851, 5.076, 24.798], [4.67, 1.433, 19.429], [0.494, 1.401, 18.253], [3.456, 10.044, 15.2], [8.295, 10.031, 16.31], [8.805, 6.303, 17.749], [8.678, 5.289, 23.029], [1.12, 4.05, 18.771], [0.293, 3.296, 20.682], [2.532, 5.166, 20.881], [1.185, 6.942, 20.75], [2.982, 5.222, 23.089], [0.47, 3.434, 24.469], [6.912, 9.044, 20.885], [8.341, 8.589, 23.435], [9.854, 1.469, 24.756], [3.271, 9.015, 19.213], [10.274, 5.212, 21.226], [2.112, 8.545, 17.293], [7.338, 10.382, 23.432], [7.315, 2.776, 18.468], [9.875, 5.26, 24.81], [1.809, 6.607, 18.873], [5.355, 8.437, 22.651], [7.381, 6.995, 22.401], [4.62, 1.816, 21.452], [3.9, 6.812, 24.15], [4.266, 0.07, 23.336], [5.621, 1.955, 17.689], [1.404, 8.999, 20.154], [8.626, 5.566, 19.798], [4.396, 10.08, 20.492], [3.977, 5.301, 17.944], [0.646, 10.319, 24.362], [10.272, 7.71, 14.371], [0.647, 9.482, 13.0], [6.121, 6.618, 17.449], [10.108, 2.408, 10.629], [4.551, 7.557, 16.029], [6.001, 3.408, 19.856], [9.925, 7.204, 19.729], [9.998, 0.825, 15.506], [4.48, 1.413, 16.003], [3.066, 8.435, 15.745], [7.232, 6.346, 15.161], [7.659, 0.948, 13.016], [6.692, 4.527, 13.334], [0.164, 6.258, 16.102], [9.184, 5.628, 13.992], [8.394, 9.343, 14.237], [4.986, 3.237, 15.036], [3.419, 3.057, 19.272], [9.532, 9.944, 19.797], [2.788, 4.689, 19.074], [9.733, 0.657, 13.235], [8.19, 0.936, 17.745], [2.005, 7.666, 14.573], [0.452, 1.958, 16.634], [7.319, 4.312, 17.184], [10.42, 2.592, 12.364]]}, "structure_after_r2SCAN": {"cell_angstrom": [10.5, 10.5, 30.0], "elements": "O O Si Si Si O O O Si O O Si O O Si O Si O Si Si O O O O O Si O Si O O O O Si O Si Si O O Si O O O O Si O O O O O O Si O O Si O O O O O O Si O Si O Si Si O O O Si Si O O O O O O O Hf O O Hf O Hf O Hf Hf O Hf O Hf Hf O O Hf O O O Hf O O O O O O Hf O O Hf O O Hf O O Hf O Hf O Hf O Hf Hf Hf O Hf O Hf O O O Hf O O O O O O O O O Hf O O Hf Y O Y Mo O O O O Y Mo O O O O O O O O O Mo Y O O Mo O O", "tags": "11100011100110011011101000011110000000100010011110101111001111101011100022111121112122111221121122212221122111211111211112212211121212112211111211111111111111111111111111", "positions_angstrom": [[3.296, 10.265, 9.696], [1.079, 2.473, 9.55], [1.162, 6.895, 10.817], [5.177, 0.056, 6.826], [10.236, 8.836, 7.211], [8.065, 0.122, 8.525], [4.068, 4.79, 12.969], [2.23, 2.08, 15.877], [7.124, 10.243, 13.647], [1.141, 4.42, 7.605], [4.697, 5.555, 5.645], [4.872, 2.216, 11.035], [7.671, 6.758, 12.092], [2.021, 5.082, 5.24], [1.091, 3.98, 6.039], [1.403, 0.489, 10.97], [4.751, 8.8, 12.132], [6.965, 6.523, 6.788], [9.017, 9.961, 9.632], [4.76, 4.641, 9.43], [1.08, 6.31, 9.332], [5.476, 10.496, 8.388], [8.233, 6.719, 9.296], [4.266, 1.364, 6.426], [8.49, 2.088, 6.796], [3.159, 6.142, 5.771], [2.283, 10.496, 5.455], [4.88, 10.176, 9.817], [2.208, 6.018, 11.689], [3.347, 2.156, 10.498], [4.721, 5.841, 10.546], [9.384, 10.019, 6.416], [2.674, 8.983, 5.969], [4.204, 9.258, 6.546], [2.622, 1.268, 6.439], [8.585, 3.684, 6.452], [8.774, 4.814, 7.632], [2.877, 6.382, 7.358], [2.336, 1.148, 9.677], [6.706, 0.15, 6.219], [2.934, 7.616, 5.087], [1.292, 8.655, 6.8], [9.134, 3.767, 10.122], [8.154, 0.487, 6.947], [1.854, 2.555, 5.86], [9.377, 0.761, 10.564], [3.166, 4.524, 9.139], [5.949, 9.35, 13.036], [5.506, 3.41, 10.152], [9.471, 7.399, 7.019], [5.247, 3.818, 13.539], [7.084, 4.106, 5.861], [8.444, 8.88, 10.696], [7.65, 5.864, 13.506], [5.208, 8.774, 10.564], [4.387, 7.32, 12.623], [10.009, 3.853, 5.606], [5.543, 4.683, 8.009], [3.4, 9.702, 12.333], [1.761, 8.367, 10.753], [8.571, 7.241, 10.81], [5.109, 2.49, 12.596], [1.887, 9.63, 11.743], [2.164, 1.002, 7.998], [3.84, 5.972, 11.926], [2.068, 5.464, 8.421], [10.118, 6.93, 11.367], [5.565, 0.793, 10.768], [6.681, 0.212, 15.159], [8.352, 6.4, 7.651], [6.032, 5.204, 6.535], [10.206, 9.215, 8.792], [9.507, 3.527, 23.03], [2.001, 10.388, 22.411], [3.8, 0.361, 17.907], [10.156, 3.458, 16.247], [7.522, 8.873, 17.394], [9.272, 3.756, 19.122], [3.444, 8.788, 22.859], [10.075, 8.788, 16.181], [7.893, 4.723, 21.163], [7.879, 9.994, 19.074], [10.086, 8.872, 24.674], [6.048, 3.841, 21.657], [2.032, 1.793, 24.336], [3.213, 1.752, 22.673], [0.252, 7.441, 17.517], [5.16, 5.847, 21.746], [9.049, 5.131, 15.925], [4.261, 3.57, 22.825], [8.818, 1.609, 22.825], [0.64, 0.253, 20.756], [4.96, 7.933, 18.689], [6.942, 4.944, 23.57], [6.024, 0.266, 21.777], [6.952, 6.487, 19.342], [9.898, 7.222, 22.788], [7.344, 7.935, 24.601], [6.069, 6.808, 23.649], [6.861, 1.059, 19.773], [10.012, 10.363, 22.534], [1.637, 3.744, 22.536], [2.113, 8.84, 24.489], [6.998, 2.217, 22.355], [3.493, 7.951, 20.918], [0.758, 7.114, 24.249], [1.855, 7.004, 22.551], [9.824, 1.901, 21.028], [5.719, 7.531, 20.606], [1.905, 1.874, 20.775], [2.024, 5.219, 24.559], [4.861, 1.577, 19.215], [0.694, 1.325, 18.073], [3.599, 10.044, 15.021], [8.453, 10.073, 16.11], [8.958, 6.341, 17.541], [8.852, 5.432, 22.79], [1.31, 4.055, 18.562], [0.496, 3.446, 20.496], [2.679, 5.303, 20.652], [1.317, 7.074, 20.524], [3.155, 5.364, 22.85], [0.644, 3.576, 24.23], [7.064, 9.162, 20.662], [8.514, 8.731, 23.196], [10.028, 1.611, 24.518], [3.441, 9.173, 18.996], [10.438, 5.366, 20.995], [2.284, 8.59, 17.102], [7.511, 10.525, 23.194], [7.526, 2.832, 18.277], [10.048, 5.402, 24.57], [1.885, 6.65, 18.647], [5.528, 8.58, 22.412], [7.558, 7.138, 22.162], [4.809, 1.954, 21.231], [4.074, 6.955, 23.911], [4.44, 0.212, 23.097], [5.841, 1.995, 17.482], [1.562, 9.127, 19.903], [8.775, 5.678, 19.58], [4.579, 10.225, 20.257], [4.074, 5.43, 17.669], [0.82, 10.461, 24.124], [10.369, 7.683, 14.192], [0.735, 9.429, 12.894], [6.292, 6.715, 17.225], [10.136, 2.5, 10.578], [4.697, 7.563, 15.801], [6.216, 3.508, 19.633], [10.047, 7.349, 19.502], [10.155, 0.847, 15.3], [4.614, 1.404, 15.864], [3.202, 8.427, 15.543], [7.377, 6.444, 15.038], [7.779, 0.936, 12.831], [6.677, 4.595, 13.256], [0.297, 6.27, 15.897], [9.236, 5.531, 13.827], [8.518, 9.346, 14.045], [5.03, 3.317, 15.014], [3.672, 3.244, 19.111], [9.658, 10.052, 19.662], [2.938, 4.816, 18.839], [9.861, 0.642, 13.064], [8.396, 0.989, 17.524], [2.109, 7.646, 14.408], [0.605, 1.939, 16.473], [7.48, 4.35, 16.98], [10.468, 2.661, 12.298]]}, "run_times": ["melt and quench of 2 cells with the learned potential PET-MAD, 64 runs (170 atoms): 2,051 to 5,493 s each on 4 vCPUs (AMD EPYC, Intel Xeon).", "r²SCAN relaxation, 128 runs (170 atoms): 131 to 1,350 s each on 16 vCPUs (AMD EPYC, Intel Xeon).", "HSE06 single point, 4 runs (170 atoms): 487 to 845 s each on 16 vCPUs (AMD EPYC, Intel Xeon)."]}